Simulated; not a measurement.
{"material": "amorphous Si₃₁Al₂₃Sr₂₃Zr₂₃ oxynitride with 44% N", "nominal_atomic_percent": {"Al": 9.76, "N": 25.33, "O": 32.24, "Si": 13.15, "Sr": 9.76, "Zr": 9.76}, "how_its_cells_were_made": "The learned potential PET-MAD-S 1.6 cooled 6 melts of about 100 atoms (starting temperature 3800 to 4500 K) at 84 to 99 K/ps, with its pressure corrected to DFT's, to 45% of their starting temperature, and then to 300 K in a few ps. VASP, in r²SCAN+rVV10 without spin, then relaxed each glass's atoms and volume at 0 K. Springs kept the hot anions from pairing. So fast a quench leaves more disorder than a real glass has, and the composition may really crystallise or unmix.", "cells": 6, "density": {"method": "The volume that VASP's r²SCAN+rVV10 gave after the learned potential's quench.", "known_error": "It was 4% from the measured density (root mean square) in 45 oxide glasses and dense films.", "g_per_cm3": 3.97}, "thermal_conductivity": {"method": "Calculated by the harmonic theory of Allen and Feldman, in r²SCAN+rVV10 without spin, by our plane-wave PAW DFT code. That relaxed each cell's atoms again at its volume, to 0.003 eV/Å, and found its force constants by perturbation theory, at 500 eV and Γ. They were interpolated to 4×4×4 wavevectors, with the long-ranged forces of the Born charges. A mode's diffusivity sums its couplings to the others by the heat flux, and we gave that sum's delta function a Gaussian's standard deviation of 1.3 to 1.4 meV, which is four spacings of the lower half of the modes. The modes have Bose–Einstein statistics, and the structure is frozen at every temperature. Anharmonicity, the long free paths of sound waves, any electrons' heat and a film's interfaces are left out.", "known_error": "It usually reads low, and it failed its check on films. For about 55 bulk oxide glasses at room temperature, it gave a median 0.8 of the measured value, and 0.65 to 1.1 for eight in ten. About a quarter of those were measured as diffusivities, which we multiplied by our own heat capacities. For 19 oxide and nitride films the median was 0.8 too, but that range was 0.5 to 1.6, and it predicted the changes between one laboratory's films no better than assuming none. In–Zn and In–Ga–Zn oxides read 0.45 to 0.75, and no oxide of Hf or Zr could be checked. Other temperatures are nearly unchecked, and the cold values can be much lower still, as Si₃N₄'s was at 100 K.", "numerical_tests": "In tests on three to fourteen oxide cells each, other k-points, a higher cutoff or HSE06 moved the value at 300 K by under 2%. Twice the atoms moved Al₂O₃'s by 2%, and SiO₂'s by −1 ± 8%. VASP's force constants, with our own sum, agreed within 3% in two cells.", "at_300_k_w_per_m_k": 0.755, "its_standard_error_over_the_cells": 0.006, "by_cell_at_300_k_w_per_m_k": {"1": 0.773, "2": 0.748, "3": 0.745, "4": 0.741, "5": 0.775, "6": 0.745}, "thermal_diffusivity_at_300_k_mm2_per_s": 0.363, "by_temperature_w_per_m_k": {"100 K": 0.382, "150 K": 0.525, "200 K": 0.627, "250 K": 0.7, "300 K": 0.755, "400 K": 0.826, "500 K": 0.868, "600 K": 0.894}}, "minimum_thermal_conductivity": {"method": "Cahill and Pohl's formula, for comparison, with the speeds of sound from Voigt's averages of VASP's r²SCAN+rVV10 elastic constants. For those a learned potential proposed how the ions follow a strain.", "known_error": "For about 75 oxides and nitrides, the value at 300 K was a median 1.0 times the measured one, and 0.7 to 1.6 for eight in ten. Such cells' Young's moduli average about a fifth under the measured ones, so the speeds are probably a tenth low.", "longitudinal_and_transverse_speeds_km_per_s": [6.12, 3.28], "at_300_k_w_per_m_k": 1.1, "at_high_temperature_w_per_m_k": 1.2}, "thermodynamics": {"method": "Our harmonic sums over the same r²SCAN+rVV10 modes of our DFT code, at constant volume.", "known_error": "They weren't checked against measurements. They leave out anharmonicity, expansion, the glass transition and the configurational entropy.", "heat_capacity_j_per_g_k": {"100 K": 0.203, "150 K": 0.31, "200 K": 0.398, "250 K": 0.469, "300 K": 0.524, "400 K": 0.602, "500 K": 0.65, "600 K": 0.68}, "vibrational_entropy_at_300_k_j_per_k_and_mole_of_atoms": 17.1, "zero_point_energy_mev_per_atom": 83.0}, "vibrations": {"method": "Our sums over the same harmonic r²SCAN+rVV10 modes and Allen–Feldman diffusivities of our DFT code, with the cells pooled. A participation ratio is 1 where all atoms share a mode's energy equally.", "known_error": "They weren't checked against measurements. In four cells of various glasses, VASP's wavenumbers agreed within about 5 cm⁻¹ (root mean square). So small a cell describes the lowest band poorly, and overstates a localised mode's participation ratio.", "columns": ["per cent of the modes", "their mean diffusivity in mm²/s", "per cent of the conductivity at 300 K", "their mean participation ratio at Γ", "per cent of the infrared intensity at Γ, by the Born charges of every cell"], "by_wavenumber_per_cm": {"0 to 100": [7.3, 0.649, 18.9, 0.17, 0.8], "100 to 200": [16.0, 0.463, 28.7, 0.3, 3.6], "200 to 300": [14.4, 0.369, 19.2, 0.4, 6.1], "300 to 400": [12.9, 0.31, 12.8, 0.38, 8.9], "400 to 500": [11.0, 0.264, 8.1, 0.35, 11.4], "500 to 600": [9.3, 0.229, 5.0, 0.3, 11.5], "600 to 700": [8.0, 0.206, 3.1, 0.25, 13.5], "700 to 800": [6.6, 0.178, 1.8, 0.19, 14.3], "800 to 900": [5.7, 0.17, 1.2, 0.13, 12.0], "900 to 1000": [5.1, 0.175, 0.8, 0.1, 11.0], "1000 to 1100": [3.0, 0.144, 0.3, 0.06, 5.6], "1100 to 1200": [0.5, 0.027, 0.0, 0.02, 1.1], "1200 to 1300": [0.1, 0.019, 0.0, 0.02, 0.1]}}, "dielectric_response": {"method": "Perturbation theory in r²SCAN+rVV10 by our DFT code, on a shifted 2×2×2 mesh, with the ions' part from the harmonic modes at Γ. One soft mode can dominate that part in a cell, so these are medians over every cell.", "known_error": "These weren't themselves checked against measurements. In 356 oxide cells both constants were a median 2% above those of a method in VASP, whose static constant erred by about 25% against measured oxides. That one was 1.6 to 1.8 times too high for five of nine films with much La or Zr, and only 0.4 to 0.6 of the four highest measured constants, those of Nb₂O₅, SrTa₂O₆, LaLuO₃ and a bismuth borate.", "electronic_dielectric_constant": 3.9, "static_dielectric_constant": 12.4, "mean_born_charges_e": {"Al": 2.65, "N": -2.54, "O": -2.16, "Si": 3.11, "Sr": 2.56, "Zr": 4.27}}, "run_times": ["r²SCAN+rVV10 relaxation, perturbation theory with a field and Allen–Feldman sums in our DFT code, 6 runs (97 to 104 atoms): 408 to 580 s each on 16 vCPUs (AMD EPYC)."]}